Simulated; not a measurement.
{"formula": "C8H6O4", "space_group": "P2_1/c", "property": "band gap", "method": {"name": "HSE06, without phonons or spin–orbit coupling, but for the values that name the coupling", "program": "dft", "known_error": ""}, "notes": ["HSE06's band edges were sought on its k-mesh, at points where the ground state's bands lie at or near their edges, and where its own levels pointed to a narrower gap. So a place that symmetry doesn't fix is usually taken from those bands, and is only rough.", "Coordinates of k are in the reciprocal axes of the conventional cell."], "values": {"band_gap_eV": 3.65, "gap_type": "indirect", "valence_top_at": "zone-boundary point k = (0.5, 0, 0)", "conduction_bottom_at": "near k = (0, 0.31, 0)", "least_direct_gap_eV": 3.8, "least_direct_gap_at": "Γ", "band_gap_with_spin_orbit_eV": 3.65}, "structure": {"cell": {"a": 6.504, "b": 5.145, "c": 11.285, "beta": 120.21}, "sites": [["C", "4e", 0.0255, 0.0255, 0.3795], ["C", "4e", 0.1193, 0.6855, 0.0948], ["C", "4e", 0.1437, 0.6615, 0.98], ["C", "4e", 0.3909, 0.5308, 0.6128], ["H", "4e", 0.0449, 0.0441, 0.2901], ["H", "4e", 0.3979, 0.1796, 0.1068], ["H", "4e", 0.4318, 0.1165, 0.8245], ["O", "4e", 0.2445, 0.6012, 0.6695], ["O", "4e", 0.2819, 0.6395, 0.4778]], "relaxed_in": "r²SCAN+rVV10", "starting_structure": "a measured one from the Crystallography Open Database"}, "ground_state": {"method": "r²SCAN+rVV10", "program": "dft", "energy_above_hull_meV_per_atom": 347, "band_gap_eV": 2.79, "magnetic_order": "none"}, "notes_on_the_results": {"notes": ["Spin–orbit coupling doesn't change the gap in r²SCAN on this structure, and so is taken not to change HSE06's."]}, "run_times": {"this_property": ["HSE06 single point with band energies (36 atoms, 32 k-points, bands at 5 k-points): 14 s on 16 vCPUs (AMD EPYC).", "r²SCAN single point (36 atoms, 32 k-points): 20 s on 4 vCPUs (Intel Xeon).", "r²SCAN single point (36 atoms, 120 k-points): 8 s on 16 vCPUs (AMD EPYC).", "r²SCAN single point with band energies, 3 runs (36 atoms, 32 k-points): from 5 s (bands at 18 k-points) to 9 s (bands at 79 k-points) on 16 vCPUs (AMD EPYC), summing to 19 s.", "r²SCAN+SOC single point with band energies (36 atoms, 32 k-points, with a search for the band edges over many further k-points): 15 s on 16 vCPUs (AMD EPYC).", "Together these used 16 vCPU-minutes.", "Of these, the runs added for a study of the band edges with spin–orbit coupling (methods run: r²SCAN, r²SCAN+SOC) used 13 vCPU-minutes.", "A calculation may also rest on runs that weren't added for it."]}}